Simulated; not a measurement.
{"formula": "TiO2", "space_group": "Pbca", "property": "doping limits", "method": {"name": "r²SCAN supercells of the charged native defects, at one k-point, corrected for their size, and set against HSE06's band edges", "program": "VASP 6.6.1, with our DFT code for the band edges and the permittivity, and pydefect 0.10.1 for the correction", "known_error": "Where two crystals' limits differed by 0.75 eV or more, the one with the lower value had reached the higher measured carrier density in 26 of 26 p-type pairs, mostly against three oxides, and 36 of 47 n-type ones, and in wide gaps the limits can be too hopeful by 0.7 eV or more."}, "notes": ["The limits are from vacancies of Ti and O; interstitial Ti and O; the antisites O on Ti and Ti on O. Net charges are in brackets, with any spin. With its electrons paired, each is taken at its usual charges, or, if it has none, at growing charges of both signs, up to one that is too great for it, and beyond 4 only as far as its ions' full charges lead. Unpaired electrons are tried where one of those states has a level for them. A listed state needn't be the defect's stable one anywhere in the gap, and at a high charge may include carriers that the host traps beside it. The supercell has 96 atoms, and its images lie 10.7 Å apart. There, at one mean-value k-point, away from Γ, VASP relaxed 37 defect structures with PBEsol, and then, with r²SCAN, each defect's best at each charge that it held. A relaxation stops, often at its first step in the second functional, once it is predicted to gain under 4 meV more in the first or 8 meV in the second, and that gain is counted. One that runs out of steps may have up to 50 meV left. The size correction (after Kumagai and Oba) uses a static permittivity of 51 to 78 by axis.", "A limit is the Fermi level at which the first of these native defects costs nothing, and says nothing of whether a dopant dissolves or is shallow.", "Aligned by the mean electrostatic potential, HSE06's valence-band top lies 0.63 eV below r²SCAN's, and its conduction-band bottom 0.51 eV above r²SCAN's, whose gap is 2.72 eV with the supercell's settings. HSE06 can make a gap this wide too narrow, and both limits too hopeful. In our tests the limits were up to 0.7 eV too hopeful in main-group oxides and nitrides, and the gaps fell shortest in salts, while those of titanates and a tantalate were about right. The chemical potentials are bounded by the crystal's competing phases, calculated in our DFT code with r²SCAN at 0 K, and by O₂ at 1000 K and 1 bar, with free energies from CODATA and the NIST-JANAF tables. Any lower form of its own formula is ignored.", "The remaining notes are on the crystal's structure and ground state.", "The gap in r²SCAN is typically 20 to 30% too narrow, by our tests."], "caution": "Some of these results are doubtful; see the notes after them.", "values": {"host_band_gap_eV": 3.87, "p_type_limit_above_valence_band_eV": 1.65, "n_type_limit_below_conduction_band_eV": -0.44, "growth_for_these_limits": "the best for each doping"}, "structure": {"cell": {"a": 5.135, "b": 9.189, "c": 5.454}, "sites": [["Ti", "8c", 0.1382, 0.129, 0.0944], ["O", "8c", 0.0353, 0.7302, 0.11], ["O", "8c", 0.1829, 0.5103, 0.3511]], "relaxed_in": "r²SCAN", "starting_structure": "a measured one from the Crystallography Open Database"}, "ground_state": {"method": "r²SCAN", "program": "our DFT code", "energy_above_hull_meV_per_atom": 0, "magnetic_order": "none"}, "notes_on_the_results": {"notes": ["p-type limit: 1.65 eV, counted from the valence-band top into the gap. With the Fermi level there, interstitial Ti (4+) costs nothing. This is in the growth that favours p-type doping most, with chemical potentials, counted from the elements at 0 K, of −7.76 eV for Ti and −1.10 eV for O, in equilibrium with O₂ gas at 1000 K and 1 bar.", "In that growth, with the Fermi level at the valence-band top, the formation energies, in the order in which the donors would pin it, are −6.61 eV for interstitial Ti (4+), −2.81 eV for the O vacancy (2+), −7.72 eV for Ti on O (6+), −5.57 eV for Ti on O (5+, spin 1/2), −2.87 eV for interstitial Ti (3+, spin 1/2), −2.19 eV for Ti on O (4+, spin 1), 0.72 eV for Ti on O (3+, spin 1/2), 4.00 eV for Ti on O (2+) and 7.48 eV for O on Ti (+, spin 1/2). Interstitial Ti (4+) has 5 O at 1.83 to 1.95 Å.", "n-type limit: −0.44 eV, counted from the conduction-band bottom into the gap, and so inside the band. Only with the Fermi level there would the Ti vacancy (4−) cost nothing. In a gap this wide, the error in that edge leaves it open whether n-type doping is hindered. This is in the growth that favours n-type doping most, with chemical potentials, counted from the elements at 0 K, of −2.12 eV for Ti and −3.92 eV for O, in equilibrium with solid Ti₆O₁₁ from the Materials Project.", "In that growth, with the Fermi level at the conduction-band bottom, the formation energies, in the order in which the acceptors would pin it, are 1.77 eV for the Ti vacancy (4−), 2.98 eV for interstitial O (2−), 7.67 eV for O on Ti (4−), 9.43 eV for O on Ti (3−, spin 1/2), 5.24 eV for interstitial O (−, spin 1/2), 11.46 eV for O on Ti (2−) and 13.64 eV for O on Ti (−, spin 1/2). Around the Ti vacancy (4−), its 6 nearest O (at first 1.86 to 2.06 Å away) move about 0.15 Å outwards.", "O on Ti (2+) is left out, since it doesn't hold that charge here, and takes electrons from the valence band or from distant atoms. O on Ti (6−), O on Ti (5−), Ti on O (2−) and Ti on O (−) are left out, since each doesn't hold that charge here, and gives electrons to the conduction band or to distant atoms. Whether a defect holds a charge was tested only in PBEsol or r²SCAN, so a state that is left out might be held with the Fermi level between r²SCAN's band edge and HSE06's. The n-type limit lies beyond r²SCAN's own band edge, so such a state could pin the Fermi level sooner. A hole or an electron in a wide orbital that is made of a band's own states is taken to move with that band's edge from r²SCAN to HSE06. The formation energies above include that change, which is 0.51 eV for interstitial Ti (3+, spin 1/2).", "Another form of this crystal is 5 meV per atom lower, so this one may be unstable to a distortion that this supercell can't hold."]}, "run_times": {"this_property": ["Our DFT code, r²SCAN single point (24 atoms, 36 k-points): 10 s on 4 vCPUs (AMD EPYC).", "Our DFT code, HSE06 single point with band energies (24 atoms, 54 k-points, bands at 1 k-point): 77 s on 16 vCPUs (AMD EPYC).", "Our DFT code, r²SCAN single point with band energies (24 atoms, 72 k-points, bands at 4 k-points): 15 s on 4 vCPUs (AMD EPYC).", "Our DFT code, r²SCAN DFPT Γ-point phonons, permittivity and Born charges with their ground state (24 atoms, 72 k-points, further k-points of its own for the field's response): 79 s on 16 vCPUs (AMD EPYC).", "pydefect, finite-size charge corrections, 54 runs: 1 to 4 s each on 4 vCPUs (AMD EPYC), summing to 2.2 min.", "Its runs, timed or not, include those on the perfect crystal, and any on an element, but not those behind its hull of competing phases."]}}